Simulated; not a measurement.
{"material": "amorphous SiO₂/largely crystalline HfO₂ with an oxide layer of 75% Y and 25% Gd", "family": "dipole layers between amorphous silica and largely crystalline hafnia", "design": {"dopant": "Y", "codopant": "Gd", "share": 25}, "added_cations_1e14_per_cm2": {"Gd": 1.81, "Y": 5.44}, "method": "Learned potentials made this structure. NEP89 quenched the two films, and PET-MAD relaxed them, and then, with every mass set to 25 u, melted the middle of the stack at 5000 K, held it at 3200 K for 4.5 ps, cooled it to 1400 K in 9 ps and then to 100 K, and relaxed it. r²SCAN in VASP at 420 eV (PAW, Γ point, dipole correction) then relaxed it for up to 12 steps, towards 0.12 eV/Å. Atoms tagged 0 stayed where the potentials put them, and those tagged 2 moved as one body. A threshold shift is the vacuum step of a blank, which is the same stack with a layer of HfO₂, less this stack's. The learned potential is poor for open 4f shells, so it melted Y in place of Gd, and only the DFT relaxation tells the two apart. There Gd is trivalent, with its 4f electrons held in the core, so their levels are left out of the gap. Our DFT code has no PAW file of Eu, Gd or Yb with 4f in the core, so VASP calculated these cells. The undoped ones are our DFT code's.", "check_against_measurements": "This method missed its check: for six elements, differences between mean shifts were 0.32 V off, where 0.25 was allowed and predicting no change gives 0.44. That supports a large change's direction, and not its size. The other quantities are unchecked. Measured with Gd alone, in other stacks: about −0.35 V from a cap of unknown dose, though +0.11 V without the gate's silicon overlayer (Caraveo-Frescas et al., Applied Physics Letters, 2012). Measured with Y alone, in other stacks: −0.14 V for 0.1 nm of its oxide, and −0.22 V for 0.7 nm (Zheng et al., IEEE Transactions on Electron Devices, 2022).", "limits": "There is no silicon channel, gate metal or fixed charge, and the layer was put at the interface by hand. The potentials have no explicit long-range electrostatics. PET-MAD's energies favour large dipoles more than r²SCAN's do, so it probably exaggerates differences between layers. The slab's free faces can set its gap. The melt's height is fixed by an assumed volume for each oxide, which the added thickness mostly repeats.", "note": "This is one small glass. Its step scatters from glass to glass by 0.6 to 1.2 V, depending on the layer, so only the mean of many is a prediction. A state's shares are of its weight inside VASP's PAW spheres, and another division would give other shares.", "zero_of_the_shifts": "The blank only adds HfO₂ to HfO₂, which should shift nothing, yet its vacuum step lies 0.26 ± 0.05 V from that of the stack with no layer, for an unknown cause. So the zero of these shifts is unsure by about that much, and those from the blank were mostly more negative than the measured ones.", "threshold_shift_of_all_cells_V": {"mean": -0.417, "standard_error": 0.066, "cells": 128, "mean_from_the_stack_with_no_layer": -0.152}, "r2SCAN": {"vacuum_step_hafnia_less_silica_eV": -1.034, "slab_gap_eV": 4.557, "highest_filled_state_shares": {"Si": 0.0, "O": 0.93, "Hf": 0.06, "Gd": 0.0, "Y": 0.01}, "lowest_empty_state_shares": {"Si": 0.0, "O": 0.14, "Hf": 0.85, "Gd": 0.0, "Y": 0.0}, "threshold_shift_V": -0.883, "largest_force_left_eV_per_angstrom": 0.612, "dopants": {"Gd": {"effective_coordination_number": 5.42, "oxygen_bond_angstrom": 2.308, "share_of_its_oxygens_on_Si": 0.22, "share_of_its_oxygens_on_Hf": 0.89}, "Y": {"effective_coordination_number": 5.56, "oxygen_bond_angstrom": 2.279, "share_of_its_oxygens_on_Si": 0.52, "share_of_its_oxygens_on_Hf": 0.68}}, "Si_O_Si_bridges": 40, "oxygens_on_one_Si": 16, "O_O_bonds": 0}, "structure_from_the_learned_potentials": {"cell_angstrom": [10.5, 10.5, 29.0], "elements": "Si Si O O Si O Si O O O O O Si O O O Si O O O O Si O O Si O O O O O Si O O O O O O Si O O Si O O O Si O O O O O O Si O Si O O O Si O Si Si O Si Si Si Si Si O Si O Si O O O O Hf O Hf O O Hf O O Hf Hf Hf O Hf Hf O Hf O O O O O O O O Hf Hf O O O Hf Hf O Hf O O O O O Hf O O Hf Hf O O O Hf O O O O O Hf O O O Hf Hf O O O O Hf Hf Hf O O O O O Gd O Y Y O Y O O O Y O Gd O O Y O O Y O", "tags": "11101100101010010100111100111001100011101110011100100000011110100000011022212222111112112111122221212221221222112112221111211121112221221121212111111111111111111111", "positions_angstrom": [[9.973, 7.493, 11.516], [10.093, 4.653, 11.335], [9.551, 7.568, 9.952], [8.092, 8.083, 7.707], [0.219, 2.942, 9.007], [8.597, 7.655, 12.295], [3.524, 4.917, 7.733], [3.116, 3.634, 6.788], [1.688, 9.755, 10.041], [4.098, 6.416, 5.241], [7.57, 8.909, 14.343], [0.769, 2.7, 5.812], [0.593, 10.012, 11.234], [2.774, 8.664, 6.211], [2.64, 6.227, 7.374], [7.638, 1.427, 9.652], [5.498, 5.743, 5.873], [4.346, 6.487, 12.171], [1.29, 6.825, 5.285], [4.812, 10.078, 5.805], [4.227, 8.475, 10.316], [4.816, 3.466, 10.008], [0.173, 6.081, 11.803], [6.626, 9.985, 16.377], [6.309, 0.128, 5.999], [5.06, 5.32, 7.38], [6.021, 8.405, 12.428], [4.53, 3.131, 11.566], [3.659, 4.389, 9.287], [6.863, 2.955, 7.442], [2.055, 2.389, 6.768], [5.149, 2.145, 9.123], [7.074, 6.304, 13.922], [10.346, 6.828, 7.626], [1.585, 2.335, 8.326], [8.13, 5.674, 8.72], [6.694, 2.121, 16.85], [8.849, 1.191, 10.694], [3.737, 0.488, 10.902], [6.619, 6.899, 5.817], [1.985, 4.098, 15.331], [0.295, 4.329, 9.867], [6.393, 6.749, 10.467], [3.594, 10.123, 8.24], [2.75, 7.057, 5.98], [8.423, 4.878, 11.19], [6.28, 4.195, 10.11], [10.162, 1.933, 10.097], [6.418, 1.572, 5.24], [9.166, 7.465, 5.385], [8.398, 1.746, 12.141], [3.431, 10.082, 6.634], [10.021, 4.987, 5.875], [7.791, 7.989, 6.1], [2.642, 0.963, 6.27], [6.151, 4.342, 5.266], [6.517, 0.387, 7.584], [5.173, 7.542, 11.265], [0.922, 0.701, 12.306], [3.342, 9.848, 9.863], [7.51, 1.823, 15.46], [9.66, 3.036, 7.795], [7.299, 5.434, 10.104], [9.029, 7.041, 8.546], [10.364, 6.546, 6.015], [6.956, 3.012, 5.809], [6.589, 1.735, 8.47], [8.534, 3.008, 5.413], [9.867, 3.431, 6.22], [10.424, 3.62, 12.482], [7.342, 7.751, 13.256], [7.341, 9.453, 5.547], [5.953, 7.365, 23.754], [8.345, 9.114, 21.747], [3.145, 0.364, 23.701], [4.476, 5.961, 14.087], [5.624, 2.115, 21.943], [9.762, 0.361, 22.232], [5.952, 0.365, 23.754], [3.095, 9.116, 21.745], [8.534, 9.221, 16.142], [5.329, 4.225, 14.236], [4.21, 1.909, 17.962], [3.115, 1.993, 19.658], [8.182, 2.067, 19.628], [7.096, 9.114, 23.331], [1.963, 0.135, 19.376], [5.564, 0.36, 17.838], [4.511, 7.365, 22.227], [9.483, 3.868, 20.083], [3.309, 9.092, 19.644], [9.596, 0.502, 20.104], [0.576, 4.341, 16.177], [5.624, 5.614, 21.942], [3.095, 2.116, 21.745], [0.703, 0.361, 23.757], [3.095, 5.618, 21.745], [4.859, 7.601, 15.198], [8.393, 3.865, 23.706], [3.077, 5.814, 19.522], [1.848, 5.612, 23.332], [5.952, 3.866, 23.756], [0.373, 9.113, 21.944], [9.403, 2.178, 18.03], [7.098, 5.614, 23.332], [1.848, 2.112, 23.332], [7.686, 8.193, 17.672], [7.097, 2.113, 23.332], [0.703, 3.862, 23.76], [3.143, 3.864, 23.7], [4.878, 9.076, 18.425], [4.198, 7.329, 20.23], [8.344, 2.116, 21.748], [7.995, 5.498, 19.633], [4.171, 10.456, 16.332], [3.144, 7.365, 23.703], [9.76, 7.362, 22.232], [4.512, 3.865, 22.228], [1.238, 5.371, 18.877], [6.682, 5.452, 16.857], [4.202, 5.758, 17.921], [0.088, 3.927, 18.189], [0.372, 5.612, 21.945], [8.81, 0.787, 15.469], [1.236, 0.77, 16.51], [9.165, 5.432, 17.931], [0.372, 2.113, 21.947], [2.953, 1.43, 15.856], [3.926, 3.887, 19.952], [4.392, 0.438, 20.139], [0.704, 7.362, 23.757], [1.849, 9.111, 23.331], [9.76, 3.862, 22.233], [6.956, 7.184, 19.781], [8.394, 7.365, 23.707], [8.394, 0.363, 23.705], [6.438, 1.399, 14.279], [8.117, 8.845, 19.536], [4.512, 0.366, 22.229], [0.344, 0.653, 18.324], [5.623, 9.115, 21.941], [7.154, 0.322, 19.209], [8.344, 5.616, 21.747], [2.111, 7.774, 18.763], [9.511, 10.204, 10.773], [0.132, 7.256, 17.978], [8.206, 3.212, 14.78], [6.556, 3.134, 12.904], [2.884, 1.802, 12.344], [9.824, 9.444, 17.89], [5.3, 3.893, 17.573], [3.155, 3.454, 16.3], [6.933, 3.768, 19.343], [1.726, 2.74, 14.375], [5.334, 9.857, 14.56], [1.393, 2.531, 18.804], [8.4, 5.489, 15.64], [9.524, 7.442, 15.908], [9.554, 7.408, 19.966], [10.073, 1.962, 13.741], [0.531, 8.59, 12.009], [3.628, 0.81, 14.026], [5.61, 7.348, 17.293], [2.611, 5.392, 14.601]]}, "structure_after_r2SCAN": {"cell_angstrom": [10.5, 10.5, 29.0], "elements": "Si Si O O Si O Si O O O O O Si O O O Si O O O O Si O O Si O O O O O Si O O O O O O Si O O Si O O O Si O O O O O O Si O Si O O O Si O Si Si O Si Si Si Si Si O Si O Si O O O O Hf O Hf O O Hf O O Hf Hf Hf O Hf Hf O Hf O O O O O O O O Hf Hf O O O Hf Hf O Hf O O O O O Hf O O Hf Hf O O O Hf O O O O O Hf O O O Hf Hf O O O O Hf Hf Hf O O O O O Gd O Y Y O Y O O O Y O Gd O O Y O O Y O", "tags": "11101100101010010100111100111001100011101110011100100000011110100000011022212222111112112111122221212221221222112112221111211121112221221121212111111111111111111111", "positions_angstrom": [[9.952, 7.454, 11.496], [10.045, 4.625, 11.334], [9.6, 7.574, 9.924], [8.092, 8.083, 7.707], [0.207, 2.914, 9.012], [8.522, 7.568, 12.176], [3.524, 4.917, 7.733], [3.116, 3.634, 6.788], [1.639, 9.749, 10.022], [4.098, 6.416, 5.241], [7.379, 8.829, 14.081], [0.769, 2.7, 5.812], [0.534, 9.973, 11.214], [2.774, 8.664, 6.211], [2.64, 6.227, 7.374], [7.63, 1.438, 9.649], [5.498, 5.743, 5.873], [4.324, 6.303, 11.966], [1.29, 6.825, 5.285], [4.812, 10.078, 5.805], [4.077, 8.328, 10.153], [4.803, 3.456, 9.992], [0.144, 6.046, 11.799], [6.538, 9.924, 16.115], [6.309, 0.128, 5.999], [5.06, 5.32, 7.38], [5.878, 8.352, 12.186], [4.52, 3.121, 11.554], [3.652, 4.39, 9.284], [6.863, 2.955, 7.442], [2.055, 2.389, 6.768], [5.132, 2.137, 9.103], [6.828, 6.201, 13.601], [10.346, 6.828, 7.626], [1.585, 2.335, 8.326], [8.13, 5.674, 8.72], [6.714, 2.005, 16.728], [8.826, 1.172, 10.703], [3.79, 0.354, 10.873], [6.619, 6.899, 5.817], [1.91, 4.088, 14.981], [0.284, 4.287, 9.887], [6.337, 6.712, 10.303], [3.594, 10.123, 8.24], [2.75, 7.057, 5.98], [8.386, 4.867, 11.158], [6.272, 4.153, 10.095], [10.155, 1.88, 10.08], [6.418, 1.572, 5.24], [9.166, 7.465, 5.385], [8.353, 1.73, 12.134], [3.431, 10.082, 6.634], [10.021, 4.987, 5.875], [7.791, 7.989, 6.1], [2.642, 0.963, 6.27], [6.151, 4.342, 5.266], [6.517, 0.387, 7.584], [5.061, 7.426, 11.07], [0.878, 0.657, 12.273], [3.296, 9.772, 9.82], [7.462, 1.712, 15.3], [9.66, 3.036, 7.795], [7.273, 5.402, 10.062], [9.029, 7.041, 8.546], [10.364, 6.546, 6.015], [6.956, 3.012, 5.809], [6.589, 1.735, 8.47], [8.534, 3.008, 5.413], [9.867, 3.431, 6.22], [10.29, 3.6, 12.496], [7.177, 7.673, 13.001], [7.341, 9.453, 5.547], [5.845, 7.312, 23.24], [8.237, 9.06, 21.233], [3.037, 0.311, 23.188], [4.477, 5.87, 13.894], [5.516, 2.061, 21.429], [9.654, 0.307, 21.718], [5.844, 0.312, 23.24], [2.988, 9.062, 21.231], [8.454, 9.138, 15.779], [5.308, 4.138, 14.499], [4.115, 1.886, 17.468], [3.027, 1.974, 19.171], [8.058, 2.015, 19.104], [6.988, 9.06, 22.818], [1.919, 0.083, 18.802], [5.454, 0.309, 17.546], [4.403, 7.311, 21.714], [9.369, 3.823, 19.572], [3.22, 9.028, 19.152], [9.55, 0.512, 19.607], [0.424, 4.251, 15.706], [5.516, 5.56, 21.428], [2.987, 2.062, 21.231], [0.595, 0.308, 23.244], [2.987, 5.564, 21.231], [4.765, 7.53, 14.93], [8.285, 3.812, 23.192], [3.011, 5.731, 19.03], [1.74, 5.558, 22.818], [5.844, 3.812, 23.242], [0.265, 9.06, 21.43], [9.331, 2.156, 17.541], [6.99, 5.56, 22.819], [1.74, 2.059, 22.818], [7.678, 8.05, 17.264], [6.989, 2.06, 22.819], [0.595, 3.809, 23.246], [3.035, 3.811, 23.186], [4.912, 8.998, 18.139], [4.093, 7.255, 19.732], [8.237, 2.062, 21.234], [7.842, 5.393, 19.06], [4.004, 10.335, 16.107], [3.037, 7.311, 23.19], [9.652, 7.309, 21.719], [4.404, 3.812, 21.714], [1.183, 5.312, 18.421], [6.76, 5.413, 16.831], [4.124, 5.679, 17.423], [0.016, 3.879, 17.77], [0.265, 5.559, 21.432], [8.729, 0.67, 15.207], [1.06, 0.878, 15.99], [9.17, 5.398, 17.488], [0.264, 2.059, 21.433], [2.895, 1.418, 15.604], [3.844, 3.833, 19.485], [4.306, 0.417, 19.619], [0.596, 7.309, 23.243], [1.741, 9.058, 22.817], [9.652, 3.808, 21.719], [6.798, 7.081, 19.354], [8.286, 7.311, 23.193], [8.286, 0.31, 23.191], [6.334, 1.367, 14.154], [7.92, 8.734, 19.132], [4.404, 0.312, 21.715], [0.232, 0.629, 17.886], [5.515, 9.062, 21.428], [7.084, 0.221, 18.857], [8.237, 5.563, 21.233], [2.102, 7.702, 18.234], [9.456, 10.168, 10.754], [0.06, 7.256, 17.552], [8.131, 3.126, 14.668], [6.522, 3.123, 12.882], [2.831, 1.76, 12.158], [9.779, 9.43, 17.402], [5.184, 3.846, 16.935], [2.975, 3.468, 16.056], [6.812, 3.675, 18.962], [1.8, 2.73, 14.024], [5.214, 9.774, 14.334], [1.287, 2.473, 18.392], [8.36, 5.434, 15.325], [9.463, 7.402, 15.445], [9.427, 7.394, 19.516], [10.123, 1.922, 13.784], [0.487, 8.561, 12.01], [3.64, 0.818, 13.822], [5.557, 7.291, 17.035], [2.556, 5.374, 14.27]]}, "run_times": ["melt and quench of 2 cells with the learned potential PET-MAD, 64 runs (164 atoms): 2,762 to 4,802 s each on 4 vCPUs (AMD EPYC, Intel Xeon).", "r²SCAN relaxation in VASP, 128 runs (164 atoms): 996 to 7,577 s each on 16 vCPUs (AMD EPYC, Intel Xeon).", "HSE06 single point in VASP, 4 runs (164 atoms): 1,537 to 2,194 s each on 16 vCPUs (AMD EPYC, Intel Xeon)."]}